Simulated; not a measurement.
{"formula": "PrMnSi", "space_group": "P4/nmm", "property": "Bader charges", "method": {"name": "r²SCAN, with Bader's analysis of the density", "program": "our DFT code", "known_error": "In our tests on ten compounds of lanthanides with 4f in the core, our DFT code's charge on the lanthanide was 0.03 to 0.08 e higher than VASP's, and no other element's differed by more."}, "notes": ["A Bader charge is not an oxidation state: in a salt it's usually smaller, and in an alloy it also counts how the atoms share the space.", "Our own script averages the atoms' charges, and gives any maximum of the density on a bond between two like atoms of a non-metal or metalloid to those atoms.", "Electrons between the atoms, as in an electride, count as an atom's unless the density has a maximum there.", "The remaining notes are on the crystal's structure and ground state.", "Pr is calculated as trivalent, with its 4f electrons held in the core, so their moment and levels are left out. Its PAW file is pslibrary's, regenerated with an added f projector that was set by agreement with VASP.", "r²SCAN can give a metal moments that are too large, or that the real one lacks, and can choose the wrong order.", "r²SCAN's large moments on Mn made several metals' volumes over 5% too large in our tests."], "structure": {"origin_choice": 2, "cell": {"a": 4.167, "c": 7.403}, "sites": [["Pr", "2c", 0.25, 0.25, 0.3392], ["Mn", "2a", 0.75, 0.25, 0], ["Si", "2c", 0.25, 0.25, 0.7965]], "relaxed_in": "r²SCAN", "starting_structure": "a calculated one from the Materials Project"}, "values": {"mean_charges_e": {"Pr": 1.21, "Mn": 0.37, "Si": -1.57}, "mean_basin_volumes_Å3": {"Pr": 24.0, "Mn": 14.2, "Si": 26.0}}, "ground_state": {"method": "r²SCAN", "program": "our DFT code", "energy_above_hull_meV_per_atom": 0, "magnetic_order_without_4f_moments": "ferrimagnetic"}, "run_times": {"this_property": ["Our DFT code, r²SCAN single point with Bader charges (12 atoms, 392 k-points, spin-polarised): 46 s on 16 vCPUs (AMD EPYC)."]}}